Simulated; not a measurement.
{"formula": "CaNi2Zn5", "space_group": "Immm", "property": "orbital make-up of the electronic states", "method": {"name": "r²SCAN, with Löwdin's projections of the states", "program": "our DFT code", "known_error": "In our tests on 61 crystals, our DFT code and VASP agreed within 0.05 eV on a centre and 1 point on a share nine times in ten, but another choice of orbitals often changes a share by 10 to 60% of itself, and typically moves a centre by 0.1 eV, or by 0.3 for an early metal's d and 0.7 for a metal's p."}, "notes": ["Our DFT code projects the states on free atoms' orbitals, made orthogonal by Löwdin's method, and our own script averages over energy, so counts and shares are approximate.", "A shell's centre is the mean energy of the middle 80% of its filled states, over all its element's atoms, and its marks are the means around their 10% and 90% points. Its count includes its share of the bonds, so a formally empty shell has one too.", "In our tests against measurement (in arXiv:1505.05245 and arXiv:2007.11150), r²SCAN put the d states of Zn and Cd 1.6 to 3.2 eV too high.", "Energies are from the Fermi level, and states are counted down to −12 eV, or −17 for Zn 3d. A shell may have gaps between its marks, so its centre is a mean and needn't be a level. Weight in a distant band can pull a mark far out, and the centre too.", "Densities of states are of both spins, and are converged to about 5%, except beside narrow peaks and in dips. Those at the Fermi level are averaged over about 0.1 eV, so beside a steep edge they take in its tail.", "The empty d shell of Ca is projected on for the shares, and not for the counts.", "The d shell of Ca is wide enough to take in part of the neighbours' states, so its weight at the Fermi level can be too high."], "caution": "Some of these results are doubtful; see the notes after them.", "values": {"filled_shells": {"Ni 3d": {"electrons_per_atom": 9.1, "centre_eV": -1.74, "lower_mark_eV": -2.9, "upper_mark_eV": -1.0}, "Zn 3d": {"electrons_per_atom": 10.0, "centre_eV": -7.38, "lower_mark_eV": -7.9, "upper_mark_eV": -6.9}}, "states_at_the_fermi_level_per_eV_per_atom": 0.45, "mean_states_per_eV_per_atom_in_ranges_from_the_fermi_level": {"−1.5 to 0 eV": 0.75, "−0.3 to 0 eV": 0.47, "0 to 0.3 eV": 0.43, "0 to 1.5 eV": 0.41}, "shares_at_the_fermi_level_percent": {"Ni 3d": 28, "Ca 3d": 15, "Zn 3d": 1, "the rest": 56}, "states_at_the_fermi_level_per_eV_per_atom_of_its_element": {"Ca 3d": 0.54, "Ni 3d": 0.49, "Zn 3d": 0.009}}, "structure": {"cell": {"a": 3.868, "b": 7.104, "c": 9.322}, "sites": [["Ca", "2a", 0, 0, 0], ["Ni", "4j", 0.5, 0, 0.25], ["Zn", "2d", 0.5, 0, 0.5], ["Zn", "8l", 0, 0.1842, 0.3393]], "relaxed_in": "r²SCAN", "starting_structure": "a calculated one from the Alexandria database"}, "ground_state": {"method": "r²SCAN", "program": "our DFT code", "energy_above_hull_meV_per_atom": 104, "magnetic_order": "none"}, "notes_on_the_results": {"notes": ["Within 1.5 eV of the Fermi level the density of states, per eV and atom and averaged over about 0.1 eV, is highest (2.09) at the lower end of that range. Within 1.5 eV of the Fermi level it is lowest (0.27) at the upper end of that range.", "The rest of the states lies in shells that aren't named, such as most elements' outer s, or in no orbital, as between the atoms. At the Fermi level it is so large that the named shells are a poor description. Most metals' empty p shells aren't projected on, so their neighbours' counts and shares take in part of that weight."]}, "run_times": {"this_property": ["Our DFT code, r²SCAN single point with density of states, 2 runs (8 atoms, 11×11×11 k-mesh, 19×19×19 k-mesh for the density of states): 36 to 57 s each on 16 vCPUs.", "Of these, the runs added for the analysis of the shells (methods run: r²SCAN) used 9.6 vCPU-minutes.", "Of these, the runs added for the analysis of the Fermi level (methods run: r²SCAN) used 15 vCPU-minutes.", "A calculation may also rest on runs that weren't added for it."]}}